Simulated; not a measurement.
{"material": "amorphous Ti₅₇Ta₂₃Pb₁₂Si₈ oxide", "nominal_atomic_percent": {"O": 66.61, "Pb": 4.01, "Si": 2.67, "Ta": 7.68, "Ti": 19.03}, "how_its_cells_were_made": "The learned potential PET-MAD-S 1.6 cooled 6 melts of about 102 atoms (starting temperature 3100 to 4000 K) at 69 to 88 K/ps, with its pressure corrected to DFT's, to 45% of their starting temperature, and then to 300 K in a few ps. VASP, in r²SCAN+rVV10 without spin, then relaxed each glass's atoms and volume at 0 K. Springs kept the hot anions from pairing. So fast a quench leaves more disorder than a real glass has, and the composition may really crystallise or unmix.", "cell": "Number 6 of 6. One cell's values scatter about the glass's.", "atoms_in_the_cell": {"O": 68, "Pb": 4, "Si": 3, "Ta": 8, "Ti": 19}, "structure": {"method": "A learned potential's quench, last relaxed in r²SCAN+rVV10 by our DFT code.", "cubic_cell_side_angstrom": 10.969, "positions_angstrom": {"O": [[8.71, 6.77, 7.24], [8.83, 4.2, 1.03], [6.65, 7.01, 4.56], [5.15, 0.77, 5.28], [8.16, 7.63, 9.54], [0.82, 4.58, 0.64], [3.04, 7.09, 2.02], [6.48, 4.46, 5.89], [2.84, 3.3, 10.37], [10.26, 6.35, 10.5], [3.66, 0.52, 9.12], [5.76, 7.98, 1.47], [2.48, 9.69, 5.99], [6.82, 0.43, 8.2], [1.2, 8.66, 4.18], [6.56, 2.94, 1.27], [3.28, 8.29, 8.52], [8.51, 1.34, 1.69], [9.36, 4.15, 6.01], [10.88, 8.22, 8.67], [10.86, 4.65, 2.88], [6.52, 2.74, 3.8], [2.01, 5.87, 9.46], [1.74, 8.61, 10.88], [9.97, 10.86, 9.57], [4.15, 7.67, 5.77], [4.71, 10.32, 7.37], [4.69, 5.72, 3.71], [1.1, 4.01, 5.73], [2.63, 4.45, 2.52], [5.13, 9.29, 3.76], [1.5, 10.38, 8.54], [5.9, 8.73, 8.97], [7.06, 10.45, 10.7], [0.18, 7.16, 1.96], [7.56, 1.83, 6.25], [5.46, 1.41, 10.42], [3.77, 3.04, 4.82], [9.97, 2.04, 7.65], [7.77, 5.0, 3.3], [10.91, 10.18, 6.13], [8.06, 4.88, 9.39], [7.75, 8.55, 2.99], [1.03, 2.34, 2.19], [3.75, 5.14, 6.43], [5.47, 4.14, 9.95], [2.39, 1.43, 6.48], [1.97, 0.53, 0.32], [6.53, 9.09, 6.41], [10.66, 4.93, 8.35], [1.59, 3.34, 8.05], [9.01, 2.61, 3.92], [8.66, 6.8, 1.56], [5.93, 6.83, 7.3], [3.61, 1.33, 2.66], [8.77, 9.52, 7.6], [5.94, 0.22, 2.04], [7.58, 10.61, 4.81], [7.95, 2.28, 10.17], [3.02, 9.79, 2.25], [4.3, 9.8, 10.91], [1.45, 7.08, 6.89], [2.17, 6.26, 4.33], [4.2, 2.87, 7.8], [6.43, 5.61, 0.94], [1.31, 0.37, 4.12], [0.54, 10.08, 1.96], [10.95, 2.69, 10.15]], "Pb": [[9.39, 0.37, 3.62], [4.81, 6.71, 10.67], [8.91, 8.94, 0.24], [10.56, 5.8, 4.78]], "Si": [[1.16, 10.06, 5.08], [1.15, 3.96, 2.11], [3.19, 5.87, 3.1]], "Ta": [[4.91, 9.64, 1.9], [9.59, 1.72, 9.44], [1.91, 0.67, 2.28], [2.88, 3.42, 6.46], [5.36, 5.87, 5.67], [1.47, 8.43, 1.82], [5.58, 10.67, 9.36], [7.08, 6.63, 2.54]], "Ti": [[2.34, 7.67, 5.49], [1.63, 7.44, 8.74], [6.76, 8.95, 4.45], [4.37, 2.74, 9.58], [7.12, 4.15, 10.8], [6.99, 1.14, 0.72], [10.8, 3.64, 7.09], [1.33, 4.1, 9.77], [8.02, 3.25, 2.47], [2.87, 0.04, 7.38], [6.56, 0.22, 6.31], [4.81, 8.42, 7.41], [7.82, 3.26, 5.32], [2.52, 10.27, 10.19], [9.25, 6.1, 8.93], [4.88, 1.93, 3.94], [7.63, 8.08, 7.8], [10.12, 5.66, 1.15], [10.48, 9.84, 7.97]]}}, "density": {"method": "The volume that VASP's r²SCAN+rVV10 gave after the learned potential's quench.", "known_error": "It was 4% from the measured density (root mean square) in 45 oxide glasses and dense films.", "g_per_cm3": 5.48}, "thermal_conductivity": {"method": "Calculated by the harmonic theory of Allen and Feldman, in r²SCAN+rVV10 without spin, by our plane-wave PAW DFT code. That relaxed the cell's atoms again at its volume, to 0.003 eV/Å, and found its force constants by perturbation theory, at 500 eV and Γ. They were interpolated to 4×4×4 wavevectors, with the long-ranged forces of the Born charges. A mode's diffusivity sums its couplings to the others by the heat flux, and we gave that sum's delta function a Gaussian's standard deviation of 1.2 meV, which is four spacings of the lower half of the modes. The modes have Bose–Einstein statistics, and the structure is frozen at every temperature. Anharmonicity, the long free paths of sound waves, any electrons' heat and a film's interfaces are left out.", "known_error": "It usually reads low, and it failed its check on films. For about 55 bulk oxide glasses at room temperature, it gave a median 0.8 of the measured value, and 0.65 to 1.1 for eight in ten. About a quarter of those were measured as diffusivities, which we multiplied by our own heat capacities. For 19 oxide and nitride films the median was 0.8 too, but that range was 0.5 to 1.6, and it predicted the changes between one laboratory's films no better than assuming none. In–Zn and In–Ga–Zn oxides read 0.45 to 0.75, and no oxide of Hf or Zr could be checked. Other temperatures are nearly unchecked, and the cold values can be much lower still, as Si₃N₄'s was at 100 K.", "at_300_k_w_per_m_k": 0.806, "along_x_y_and_z_at_300_k_w_per_m_k": [0.773, 0.861, 0.785], "by_temperature_w_per_m_k": {"100 K": 0.38, "150 K": 0.537, "200 K": 0.654, "250 K": 0.742, "300 K": 0.806, "400 K": 0.891, "500 K": 0.941, "600 K": 0.971}}, "dielectric_response": {"method": "Perturbation theory in r²SCAN+rVV10 by our DFT code, on a shifted 2×2×2 mesh, with the ions' part from the harmonic modes at Γ. One soft mode can dominate that part in a cell.", "known_error": "These weren't themselves checked against measurements. In 356 oxide cells both constants were a median 2% above those of a method in VASP, whose static constant erred by about 25% against measured oxides. That one was 1.6 to 1.8 times too high for five of nine films with much La or Zr, and only 0.4 to 0.6 of the four highest measured constants, those of Nb₂O₅, SrTa₂O₆, LaLuO₃ and a bismuth borate.", "electronic_dielectric_constant": 4.71, "static_dielectric_constant": 24.0, "mean_born_charges_e": {"O": -2.51, "Pb": 3.25, "Si": 3.78, "Ta": 6.21, "Ti": 5.11}}, "run_times": ["r²SCAN+rVV10 relaxation, perturbation theory with a field and Allen–Feldman sums in our DFT code (102 atoms): 611 s on 16 vCPUs (AMD EPYC)."]}